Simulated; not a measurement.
{"formula": "Tl3Fe2Br8", "space_group": "P1", "property": "magnetic ordering temperature, exchange couplings and magnons", "method": {"name": "r²SCAN+U+rVV10 (U = 2.5 eV on Fe) fit to collinear orders' energies, with a classical Monte Carlo", "program": "The DFT code and UppASD 6.0.2", "known_error": "On oxides and fluorides with a U it was mostly too low, and came within a quarter of the measured ordering temperature for 7 of 9 in our first test but only 1 of 11 in a second, where it gave 0.1 to 2 times the measured one, and it was far too high for a ferromagnetic iodide."}, "notes": ["The couplings are from the energies of collinear orders, with the relaxed crystal held. 24 runs were made, in cells of up to 52 atoms. The k-meshes have 8 to 12 points.", "The Curie–Weiss temperature is much rougher than an ordering temperature, and can have the wrong sign where couplings compete.", "With a U the couplings and magnons may still be too strong. Classical spins order too low, which can hide that in the temperature.", "An element's sites are numbered as they come in the structure.", "The values leave out spin–orbit coupling.", "The remaining notes are on the crystal's structure and ground state.", "In our tests on five chlorides and bromides, the gap in r²SCAN with a U was up to 1.5 eV too narrow.", "r²SCAN+U+rVV10 can choose the wrong magnetic order, or give one to a crystal that really has none.", "With a U, an order of the d orbitals can distort a crystal far more than it really does."], "caution": "Some of these results are doubtful; see the notes after them.", "values": {"neel_temperature_K": null}, "structure": {"cell": {"a": 7.659, "b": 7.869, "c": 8.365, "alpha": 70.95, "beta": 74.88, "gamma": 65.96}, "sites": [["Tl", "1a", 0, 0, 0], ["Tl", "1a", 0.2205, 0.4934, 0.0749], ["Tl", "1a", 0.6097, 0.3573, 0.5568], ["Fe", "1a", 0.329, 0.948, 0.3719], ["Fe", "1a", 0.9027, 0.591, 0.7062], ["Br", "1a", 0.0188, 0.1634, 0.305], ["Br", "1a", 0.2096, 0.3143, 0.7811], ["Br", "1a", 0.3218, 0.7956, 0.6627], ["Br", "1a", 0.4421, 0.7265, 0.2033], ["Br", "1a", 0.522, 0.1396, 0.2985], ["Br", "1a", 0.6912, 0.4044, 0.8956], ["Br", "1a", 0.7721, 0.8907, 0.7938], ["Br", "1a", 0.9065, 0.6414, 0.4026]], "relaxed_in": "r²SCAN+U+rVV10 (U = 2.5 eV on Fe)", "starting_structure": "a calculated one from the Alexandria database"}, "ground_state": {"method": "r²SCAN+U+rVV10", "program": "dft", "energy_above_hull_meV_per_atom": 62, "magnetic_order": "antiferromagnetic"}, "notes_on_the_results": {"notes": ["The fit is too poor for any of the figures below to be given as a value. Such a misfit comes from couplings of more than two spins, from orbitals that are filled differently in different orders, or from longer couplings than could be fitted.", "They are fitted to E = −Σ J e·e over pairs of unit vectors, so a positive J favours parallel spins. There are 7 couplings, out to 7.7 Å, which take in those of longer bonds. Of the couplings, 4 are too small to tell from none, and taken as none. The fit misses the energies by 0.72 meV per spin, where those energies span 3.5 meV per spin. The spins are Fe2 4.0 and Fe1 5.0 μB, by the orders' net moments.", "The chief couplings in meV, each with the first atom's number of such neighbours and how their spins lie: Fe2–Fe1 −0.68 (1 at 4.89 Å, opposed), −0.86 (1 at 6.75 Å, opposed); Fe1–Fe1 −1.03 (2 at 7.66 Å, opposed).", "All of one atom's couplings add up to: Fe2 +1.54, Fe1 +3.60 meV. In such a sum each counts as positive where it favours this order. In the model, parallel spins lie 2.6 meV per spin above this order, with the structure held.", "In the model this order is stable against every small turn, so no spiral, canting or other order lies lower.", "In a classical Monte Carlo (UppASD) it orders at 3.9 K, against 11 K in mean field. In one direction its order has next to no stiffness, since its layers or chains are hardly coupled or since couplings cancel, and a lone layer or chain of such spins never quite orders. So the Monte Carlo's figure is only an estimate: the temperature at which the order spreads across the finite sample that was simulated, or across one of its layers. Whether and where the real crystal orders would depend on its anisotropy and on quantum fluctuations, which are left out. The Curie–Weiss temperature is −11 K for these classical spins.", "Magnons, by UppASD's linear spin-wave theory without anisotropy: their band is 1.4 meV wide, and long waves travel at 0.81 km/s in the fastest direction. The long waves' speed in the slowest direction couldn't be settled.", "With the same couplings, quantum spins that all had one S would have mean-field and Curie–Weiss temperatures (S + 1)/S times as large as these classical ones. But the model's moments differ in size, and if the real spins do too, no such factor holds.", "The remaining notes are on the crystal's structure and ground state.", "The crystal's relaxation began in space group C2/m with 13 atoms in the primitive cell, and didn't keep that symmetry."]}, "run_times": {"this_property": ["r²SCAN+U+rVV10 single point, 24 runs (spin-polarised): from 17 s (26 atoms, 12 k-points) to 1.9 min (52 atoms, 8 k-points) on 16 vCPUs, summing to 19 min.", "UppASD, classical Heisenberg Monte Carlo temperature scan with the model's ground state and spin waves (4 spins and 6 couplings per cell, supercells of some thousands of spins): 26 s on 16 vCPUs (Intel Xeon).", "Together these used 5.1 vCPU-hours."]}}